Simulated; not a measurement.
{"formula": "Sr2TaO3N", "space_group": "Cmcm", "property": "Seebeck coefficient against doping and temperature", "of": {"carriers": "holes"}, "method": {"name": "Boltzmann equation at a constant relaxation time, on r²SCAN's bands with spin–orbit coupling", "program": "The DFT code and BoltzTraP2 26.3.1", "known_error": "In our only tests with gaps over 1 eV in r²SCAN, on three oxides and TiCoSb, whose gaps reach 2.2 eV, it fell short of all 14 measured coefficients, typically by a third."}, "notes": ["BoltzTraP2 interpolated the bands from 343 k-points that symmetry leaves distinct, and misses further points near the edges by about 1 meV.", "Each mass is that of one parabolic band with as many holes and the same conductivity or Seebeck coefficient.", "While one sign of carrier conducts, the coefficient depends on how the relaxation time changes with energy, and not on its length. The second set of values has scattering in proportion to the density of states, which in doped crystals missed measurements by more, nearly always falling short, and sometimes had the wrong sign.", "The highest power factor is sought among the dopings of 10¹⁷ to 10²¹ per cm³ that give the coefficient the carriers' own sign, and leave the Fermi level within 0.5 eV of the gap.", "Doping only moves the Fermi level in the static crystal's bands, which is crude at 10²¹ per cm³. Phonon drag and polarons are left out, and whether the crystal can be so doped or so heated isn't calculated.", "The remaining notes are on the crystal's structure and ground state.", "The gap in r²SCAN is typically 20 to 30% too narrow, by our tests."], "caution": "Some of these results are doubtful; see the notes after them.", "values": {"net_doping_per_cm3": [1e+18, 1e+19, 1e+20, 1e+21], "seebeck_coefficient_microvolt_per_K": {"300 K": [531, 333, 138, 20], "600 K": [593, 394, 198, 42], "900 K": [628, 432, 235, 64]}, "seebeck_coefficient_with_scattering_by_density_of_states_microvolt_per_K": {"300 K": [520, 322, 129, 9], "600 K": [579, 381, 183, 22], "900 K": [609, 414, 216, 38]}, "seebeck_coefficient_by_axis_microvolt_per_K": {"a": {"300 K": [424, 225, 24, 83], "600 K": [514, 318, 147, 160], "900 K": [654, 501, 354, 330]}, "b": {"300 K": [532, 334, 139, 18], "600 K": [592, 394, 197, 36], "900 K": [625, 429, 232, 52]}, "c": {"300 K": [531, 333, 138, 21], "600 K": [593, 394, 198, 45], "900 K": [630, 433, 236, 68]}}, "conductivity_over_relaxation_time_1e18_per_ohm_m_s": {"300 K": [0.053, 0.53, 5.1, 35], "600 K": [0.049, 0.48, 4.7, 35], "900 K": [0.045, 0.45, 4.4, 34]}, "conductivity_over_relaxation_time_by_axis_1e18_per_ohm_m_s": {"a": {"300 K": [8.1e-06, 7.4e-05, 0.00031, 0.0027], "600 K": [3.3e-06, 3.2e-05, 0.00022, 0.0035], "900 K": [2.6e-06, 2.7e-05, 0.00024, 0.0057]}, "b": {"300 K": [0.04, 0.4, 3.9, 26], "600 K": [0.037, 0.37, 3.6, 25], "900 K": [0.034, 0.34, 3.3, 24]}, "c": {"300 K": [0.12, 1.2, 11, 80], "600 K": [0.11, 1.1, 11, 78], "900 K": [0.1, 1.0, 9.8, 77]}}, "undoped_seebeck_coefficient_microvolt_per_K": {"900 K": -240}, "undoped_seebeck_coefficient_with_scattering_by_density_of_states_microvolt_per_K": {"900 K": -496}, "undoped_seebeck_coefficient_by_axis_microvolt_per_K": {"a": {"900 K": -414}, "b": {"900 K": -417}, "c": {"900 K": -148}}, "undoped_conductivity_over_relaxation_time_1e18_per_ohm_m_s": {"900 K": 0.0027}, "undoped_conductivity_over_relaxation_time_by_axis_1e18_per_ohm_m_s": {"a": {"900 K": 2.2e-07}, "b": {"900 K": 0.0027}, "c": {"900 K": 0.0053}}, "undoped_carriers_of_each_sign_per_cm3": {"900 K": 2.1e+16}, "fermi_level_below_the_valence_band_top_eV": {"300 K": [-0.11, -0.05, 0.03, 0.31], "600 K": [-0.25, -0.13, 0.0, 0.3], "900 K": [-0.42, -0.24, -0.04, 0.29]}, "conductivity_mass_in_electron_masses": {"300 K": [0.53, 0.53, 0.55, 0.8], "600 K": [0.58, 0.58, 0.6, 0.81], "900 K": [0.63, 0.63, 0.65, 0.84]}, "seebeck_mass_in_electron_masses": {"300 K": [1.3, 1.3, 1.2, 0.68], "600 K": [1.1, 1.1, 1.0, 0.71], "900 K": [0.96, 0.96, 0.93, 0.73]}, "highest_power_factor_over_relaxation_time_1e10_W_per_m_K2_s": {"300 K": 10, "600 K": 19, "900 K": 26}, "doping_at_that_power_factor_per_cm3": {"300 K": 7e+19, "600 K": 1e+20, "900 K": 2e+20}, "seebeck_coefficient_at_that_power_factor_microvolt_per_K": {"300 K": 170, "600 K": 172, "900 K": 174}, "gap_of_these_bands_eV": 1.38}, "structure": {"cell": {"a": 12.502, "b": 5.778, "c": 5.718}, "sites": [["Sr", "8g", 0.1444, 0.2299, 0.25], ["Ta", "4c", 0, 0.7319, 0.25], ["O", "4a", 0, 0, 0], ["O", "8g", 0.1604, 0.775, 0.25], ["N", "4b", 0, 0.5, 0]], "relaxed_in": "r²SCAN", "starting_structure": "a calculated one from the Open Quantum Materials Database"}, "ground_state": {"method": "r²SCAN", "program": "dft", "energy_above_hull_meV_per_atom": 0, "magnetic_order": "none"}, "notes_on_the_results": {"notes": ["The bands have a gap of 1.38 eV, against a gap of 1.39 eV without spin–orbit coupling.", "Within 0.3 eV of their top, the valence bands have maxima at Γ (one valley).", "The undoped values hang on the gap, and the coefficient above all on the assumption that electrons and holes have the same relaxation time. At 900 K they hold only for a perfect crystal, since a real one's defects can outnumber so few carriers. At 300 and 600 K the gap is too wide for the sums to give them.", "The values without an axis are for grains of all orientations side by side. It can conduct under 5% as well along a as it does at best, so the coefficient there is of little use, and a few carriers of the other sign can set it."]}, "run_times": {"this_property": ["r²SCAN+SOC single point with band energies, 4 runs (14 atoms, 48 k-points): from 15 s (bands at 42 k-points) to 32 s (bands at 96 k-points) on 16 vCPUs (AMD EPYC), summing to 98 s.", "BoltzTraP2, band interpolation and Boltzmann transport (14 atoms, 5 bands, 343 irreducible k-points): 11 s on 4 vCPUs (AMD EPYC).", "BoltzTraP2, band interpolation and search for valleys (14 atoms, 5 bands, 343 irreducible k-points): 9 s on 4 vCPUs (AMD EPYC).", "Together these used 27 vCPU-minutes."]}}